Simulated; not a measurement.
{"material": "CoSi₂ on ZnSe(001)", "family": "semiconductors under one contact", "design": {"semiconductor": "ZnSe", "face": "(001)", "contact": "CoSi2"}, "name": "CoSi₂ on ZnSe(001)", "semiconductor": "ZnSe", "semiconductor_face": "(001)", "contact": "CoSi2", "contact_structure": "fluorite type", "contact_space_group": "Fm-3m", "spin": "none, so any magnetic order is left out", "terminating_element": null, "segregated_element": null, "method": "Periodic cells of alternating semiconductor and contact, each with two interfaces and its own orientation of the contact, which takes the strain. The learned potential PET-MAD chose each cell's endings and arrangement. Our DFT code then relaxed all but the semiconductor's middle in r²SCAN (PAW, 480 eV). A barrier joins r²SCAN's Fermi level to the bulk's HSE06 band edges through the electrostatic potential in that middle, with spin–orbit coupling in the valence edge. It and the interface energy are means of the cell's two interfaces. The interface energy is against the bulk semiconductor and the strained contact, whose strain energy is the learned potential's, at the chemical potentials given, which are in the middle of any range that is left free, and against the pure element for any added atoms. That with no reservoir has each cell at the potentials that favour it least, of those that the two crystals allow. A relaxation has settled once its forces are under 0.12 eV/Å and the next step promises under 0.03 eV, or once they are under 0.35 eV/Å and two steps have gained under 0.03 eV.", "check_against_measurements": {"summary": "The calculated electron barriers were compared with 84 published values, for cleanly laid metals and a few silicides on 16 semiconductors, and their difference between two semiconductors under one contact was 0.42 eV off (root mean square), or 0.38 eV without two partly finished cases. Diamond, SiC, GaN and ZnO were then set aside, as their barriers had been 0.6 to 1.2 eV off in separate checks of changing the contact, and on the other eleven it was 0.30 eV off, against 0.58 eV for predicting none, with barriers that were 0.16 eV too low on average, and nearly 0.4 eV on ZnS, ZnTe and CdTe. The difference between two contacts on one III–V crystal was worse than predicting none, and so was that between two nitrides or other such compounds on Si or Ge. On Ge, counting a later comparison, six of the seven contacts that were calculated under 0.35 eV measure 0.49 to 0.60. The ordered alloys, InAs, GaSb, AlSb, AlP, BP, BAs, BeTe, CdSe, the polar faces of CdS, compound contacts on any of these but Si and Ge, hole barriers, interface energies and the effect of changing the face are unchecked.", "properties": {"electron barrier": {"bar": "missed, with an error in a change of 0.42 eV, against a bar of 0.40 and 1.50 for predicting no change, once two partly finished cases are counted", "least_change_taken_as_resolved": "0.45 eV"}}, "failed": {"a barrier's change between two contacts on one III–V crystal": "an error in a change of 0.22 eV, against a bar of 0.40 and 0.17 for predicting no change", "a barrier's change between two nitrides or other such compounds on Si or Ge": "an error in a change of 0.36 eV, against a bar of 0.40 and 0.26 for predicting no change"}}, "notes": ["every interface is clean and at 0 K; the search lets the outer 3 to 4 Å of each crystal mix, which for a reactive metal can take up most or all of the contact, as that may be only 11 Å thick", "the search is short and can miss the lowest arrangement, and the barriers have no image lowering or band bending", "the k-mesh is shifted to leave out the zone's centre, so states at a band's very edge aren't sampled; a negative barrier means that the Fermi level lies in the band, and its size is rough", "VASP supplied the band edges' small steps from the k-mesh to the true extrema, and the spin–orbit shift"], "caution": "Some of these results are doubtful; see the notes after them.", "electron_barrier_eV": 1.09, "hole_barrier_eV": 1.2, "hse06_band_gap_eV": 2.29, "interface_energy_J_per_m2": 1.56, "interface_energy_with_no_reservoir_J_per_m2": 2.19, "values_are": "means over the cells", "cells_without_a_result": 0, "barrier_standard_error_eV": 0.14, "barrier_standard_error_is": "from these cells' scatter", "chemical_potentials_against_the_elements_eV": {"Zn": -0.85, "Se": -0.85, "Co": -0.62, "Si": -0.31}, "cells": [{"contact_face": "(110)", "contact_strains_percent": [6.6, 0.5], "area_angstrom2": 64.2, "formula": "Co24Se36Si48Zn31", "electron_barrier_eV": 1.5, "hole_barrier_eV": 0.79, "interface_energy_J_per_m2": 1.45, "rough_electron_barriers_at_the_semiconductors_upper_and_lower_faces_from_the_field_in_its_middle_eV": [1.03, 1.97], "k_mesh": [6, 2, 1], "largest_force_eV_per_angstrom": 0.102, "relaxation_settled": true, "thickest_mixed_layer_angstrom": 0.0, "contact_atoms": 72, "contact_atoms_over_3.6_angstrom_from_the_semiconductors": 51, "structure_from_the_learned_potential": {"lattice_angstrom": [[4.007, 4.007, 0.0], [-8.015, 8.015, 0.0], [-2.489, -1.48, 38.958]], "species": ["Si", "Si", "Si", "Si", "Co", "Si", "Si", "Co", "Co", "Si", "Co", "Co", "Si", "Si", "Si", "Si", "Si", "Co", "Se", "Se", "Se", "Se", "Zn", "Zn", "Zn", "Se", "Se", "Se", "Se", "Zn", "Zn", "Zn", "Zn", "Se", "Se", "Se", "Se", "Zn", "Zn", "Zn", "Zn", "Se", "Se", "Se", "Se", "Zn", "Zn", "Zn", "Zn", "Se", "Se", "Se", "Se", "Zn", "Zn", "Zn", "Zn", "Se", "Se", "Se", "Se", "Zn", "Zn", "Zn", "Zn", "Se", "Se", "Se", "Se", "Zn", "Zn", "Zn", "Zn", "Se", "Se", "Se", "Se", "Zn", "Zn", "Zn", "Se", "Se", "Zn", "Se", "Se", "Co", "Co", "Si", "Si", "Si", "Si", "Si", "Si", "Co", "Co", "Co", "Si", "Si", "Co", "Si", "Si", "Si", "Si", "Co", "Co", "Co", "Si", "Si", "Si", "Si", "Si", "Si", "Co", "Co", "Co", "Si", "Si", "Si", "Si", "Si", "Si", "Co", "Co", "Co", "Si", "Si", "Si", "Si", "Si", "Si", "Co", "Co", "Co", "Si", "Si", "Si", "Si", "Si", "Si"], "cartesian_positions_angstrom": [[-2.413, 4.286, -15.07], [2.398, 3.756, -15.068], [0.296, 1.633, -15.05], [-0.312, 6.404, -15.054], [-2.013, 2.017, -15.002], [-4.984, 7.011, -14.872], [-3.046, 9.043, -14.871], [-7.302, 7.353, -14.868], [-0.728, 8.7, -14.875], [-0.907, 3.116, -13.371], [1.332, 2.753, -13.369], [-1.349, 5.284, -13.37], [0.894, 4.927, -13.365], [-3.551, 5.676, -13.258], [-4.479, 10.374, -13.254], [-1.73, 7.545, -13.216], [-6.296, 8.506, -13.211], [-4.012, 8.023, -12.883], [-0.359, 6.524, -11.542], [0.361, 1.505, -11.535], [-3.919, 9.722, -11.134], [-4.099, 6.322, -11.134], [-1.989, 6.001, -9.722], [1.992, 2.017, -9.718], [-6.012, 6.011, -9.662], [-1.981, 3.897, -8.654], [1.984, 4.122, -8.652], [-1.966, 8.015, -8.349], [-6.044, 8.013, -8.348], [0.002, 4.008, -7.219], [-3.818, 3.982, -7.09], [3.824, 4.033, -7.089], [-4.005, 8.013, -6.97], [-0.01, 2.032, -5.676], [0.009, 5.983, -5.676], [-3.998, 5.979, -5.641], [-4.016, 10.048, -5.642], [-6.011, 6.011, -4.25], [2.004, 2.004, -4.25], [-2.004, 2.004, -4.25], [-2.004, 6.011, -4.25], [-6.011, 8.014, -2.834], [2.004, 4.007, -2.834], [-2.004, 4.007, -2.834], [-2.004, 8.014, -2.834], [0.0, 8.014, -1.417], [-4.007, 8.014, -1.417], [4.007, 4.007, -1.417], [0.0, 4.007, -1.417], [-4.007, 6.011, 0.0], [-4.007, 10.018, 0.0], [0.0, 2.004, 0.0], [0.0, 6.011, 0.0], [-2.004, 2.004, 1.417], [-2.004, 6.011, 1.417], [-2.004, 10.018, 1.417], [2.004, 2.004, 1.417], [-2.004, 4.007, 2.834], [-2.004, 8.014, 2.834], [-6.011, 8.014, 2.834], [2.004, 4.007, 2.834], [4.007, 4.007, 4.25], [0.0, 4.007, 4.25], [0.0, 8.014, 4.25], [-4.007, 8.014, 4.25], [-0.066, 2.022, 5.637], [-0.031, 6.029, 5.706], [-3.944, 5.996, 5.721], [-3.961, 9.994, 5.655], [1.982, 2.068, 6.906], [-1.949, 9.888, 7.08], [-2.036, 2.187, 7.12], [-1.959, 5.895, 7.243], [-6.123, 8.023, 8.244], [1.959, 4.041, 8.348], [-2.129, 3.998, 8.738], [-1.969, 7.989, 8.724], [-4.198, 8.118, 9.604], [3.953, 4.023, 9.657], [-0.003, 3.948, 9.806], [-4.24, 10.108, 11.103], [0.406, 1.847, 11.146], [-1.585, 8.114, 11.236], [-4.491, 6.411, 11.356], [0.673, 5.554, 11.562], [-5.854, 9.908, 12.891], [-3.063, 7.217, 13.112], [-5.386, 7.635, 13.183], [-3.529, 9.422, 13.211], [1.704, 4.158, 13.267], [-0.865, 6.816, 13.289], [-0.173, 2.369, 13.302], [-2.704, 4.954, 13.375], [-0.539, 4.57, 13.395], [-6.5, 6.574, 14.803], [-1.156, 1.173, 14.896], [-6.86, 8.91, 14.876], [-4.807, 10.87, 14.879], [-3.85, 3.906, 14.99], [-4.173, 6.235, 14.969], [-2.132, 8.231, 15.002], [0.564, 5.608, 15.077], [-1.57, 3.501, 15.086], [-5.828, 9.883, 16.695], [-0.483, 4.543, 16.846], [-3.193, 7.243, 16.796], [-0.886, 6.85, 16.827], [-3.513, 9.564, 16.73], [1.836, 4.172, 16.784], [-5.504, 7.574, 16.737], [-0.118, 2.216, 16.779], [-2.799, 4.946, 16.828], [-1.139, 1.186, 18.589], [-3.848, 3.892, 18.606], [-6.522, 6.565, 18.555], [-4.239, 6.192, 18.584], [-6.843, 8.861, 18.554], [-1.564, 3.466, 18.591], [-4.808, 10.899, 18.555], [0.592, 5.617, 18.593], [-2.134, 8.291, 18.584], [-0.492, 4.543, 20.34], [-3.193, 7.244, 20.372], [-5.818, 9.867, 20.376], [-3.516, 9.551, 20.387], [1.802, 4.131, 20.356], [-0.917, 6.828, 20.36], [-0.076, 2.255, 20.356], [-2.777, 4.969, 20.36], [-5.496, 7.567, 20.388], [-3.851, 3.896, 22.109], [-6.507, 6.549, 22.25], [-1.145, 1.185, 22.116], [-6.83, 8.858, 22.194], [-1.545, 3.496, 22.115], [-4.207, 6.216, 22.182], [0.562, 5.593, 22.115], [-2.171, 8.251, 22.19], [-4.797, 10.891, 22.184]]}, "structure_relaxed_in_r2scan": {"lattice_angstrom": [[4.007, 4.007, 0.0], [-8.015, 8.015, 0.0], [-2.488, -1.477, 39.013]], "species": ["Si", "Si", "Si", "Si", "Co", "Si", "Si", "Co", "Co", "Si", "Co", "Co", "Si", "Si", "Si", "Si", "Si", "Co", "Se", "Se", "Se", "Se", "Zn", "Zn", "Zn", "Se", "Se", "Se", "Se", "Zn", "Zn", "Zn", "Zn", "Se", "Se", "Se", "Se", "Zn", "Zn", "Zn", "Zn", "Se", "Se", "Se", "Se", "Zn", "Zn", "Zn", "Zn", "Se", "Se", "Se", "Se", "Zn", "Zn", "Zn", "Zn", "Se", "Se", "Se", "Se", "Zn", "Zn", "Zn", "Zn", "Se", "Se", "Se", "Se", "Zn", "Zn", "Zn", "Zn", "Se", "Se", "Se", "Se", "Zn", "Zn", "Zn", "Se", "Se", "Zn", "Se", "Se", "Co", "Co", "Si", "Si", "Si", "Si", "Si", "Si", "Co", "Co", "Co", "Si", "Si", "Co", "Si", "Si", "Si", "Si", "Co", "Co", "Co", "Si", "Si", "Si", "Si", "Si", "Si", "Co", "Co", "Co", "Si", "Si", "Si", "Si", "Si", "Si", "Co", "Co", "Co", "Si", "Si", "Si", "Si", "Si", "Si", "Co", "Co", "Co", "Si", "Si", "Si", "Si", "Si", "Si"], "cartesian_positions_angstrom": [[-2.402, 4.294, -15.046], [2.394, 3.747, -15.043], [0.3, 1.646, -15.043], [-0.318, 6.384, -15.042], [-2.013, 2.016, -14.991], [-4.97, 7.029, -14.873], [-3.054, 9.021, -14.873], [-7.301, 7.35, -14.885], [-0.724, 8.699, -14.879], [-0.909, 3.09, -13.295], [1.342, 2.751, -13.37], [-1.354, 5.282, -13.364], [0.9, 4.946, -13.287], [-3.551, 5.701, -13.256], [-4.474, 10.349, -13.259], [-1.7, 7.547, -13.183], [-6.321, 8.502, -13.187], [-4.01, 8.025, -12.907], [-0.277, 6.509, -11.524], [0.271, 1.517, -11.524], [-3.936, 9.741, -11.122], [-4.082, 6.305, -11.118], [-1.966, 5.983, -9.712], [1.96, 2.04, -9.718], [-6.012, 6.014, -9.654], [-1.976, 3.877, -8.654], [1.976, 4.143, -8.653], [-1.957, 8.01, -8.355], [-6.057, 8.026, -8.357], [0.0, 4.009, -7.209], [-3.808, 3.983, -7.082], [3.81, 4.034, -7.083], [-4.008, 8.016, -6.978], [-0.01, 2.033, -5.675], [0.01, 5.984, -5.675], [-3.999, 5.984, -5.645], [-4.016, 10.048, -5.645], [-6.011, 6.011, -4.25], [2.004, 2.004, -4.25], [-2.004, 2.004, -4.25], [-2.004, 6.011, -4.25], [-6.011, 8.014, -2.834], [2.004, 4.007, -2.834], [-2.004, 4.007, -2.834], [-2.004, 8.014, -2.834], [0.0, 8.014, -1.417], [-4.007, 8.014, -1.417], [4.007, 4.007, -1.417], [0.0, 4.007, -1.417], [-4.007, 6.011, 0.0], [-4.007, 10.018, 0.0], [0.0, 2.004, 0.0], [0.0, 6.011, 0.0], [-2.004, 2.004, 1.417], [-2.004, 6.011, 1.417], [-2.004, 10.018, 1.417], [2.004, 2.004, 1.417], [-2.004, 4.007, 2.834], [-2.004, 8.014, 2.834], [-6.011, 8.014, 2.834], [2.004, 4.007, 2.834], [4.007, 4.007, 4.25], [0.0, 4.007, 4.25], [0.0, 8.014, 4.25], [-4.007, 8.014, 4.25], [-0.07, 2.022, 5.631], [-0.036, 6.031, 5.706], [-3.943, 5.993, 5.724], [-3.953, 9.993, 5.652], [1.984, 2.068, 6.888], [-1.947, 9.876, 7.08], [-2.038, 2.192, 7.109], [-1.962, 5.883, 7.242], [-6.127, 8.022, 8.228], [1.951, 4.037, 8.323], [-2.131, 3.991, 8.731], [-1.966, 7.982, 8.733], [-4.208, 8.116, 9.59], [3.938, 4.028, 9.629], [-0.007, 3.952, 9.798], [-4.223, 10.114, 11.08], [0.414, 1.843, 11.114], [-1.656, 8.14, 11.244], [-4.486, 6.384, 11.336], [0.704, 5.581, 11.509], [-5.845, 9.913, 12.902], [-3.057, 7.213, 13.13], [-5.384, 7.626, 13.16], [-3.531, 9.424, 13.197], [1.704, 4.176, 13.219], [-0.854, 6.807, 13.271], [-0.17, 2.366, 13.262], [-2.695, 4.938, 13.332], [-0.535, 4.568, 13.37], [-6.497, 6.568, 14.811], [-1.152, 1.179, 14.88], [-6.85, 8.921, 14.858], [-4.821, 10.867, 14.859], [-3.849, 3.898, 14.978], [-4.163, 6.23, 14.952], [-2.131, 8.224, 14.992], [0.556, 5.589, 15.052], [-1.557, 3.509, 15.057], [-5.817, 9.873, 16.688], [-0.477, 4.532, 16.828], [-3.196, 7.249, 16.788], [-0.878, 6.854, 16.799], [-3.495, 9.587, 16.725], [1.846, 4.179, 16.749], [-5.517, 7.546, 16.725], [-0.12, 2.2, 16.75], [-2.803, 4.939, 16.801], [-1.145, 1.189, 18.576], [-3.838, 3.889, 18.592], [-6.514, 6.562, 18.59], [-4.216, 6.197, 18.583], [-6.828, 8.888, 18.554], [-1.529, 3.498, 18.599], [-4.829, 10.882, 18.549], [0.557, 5.589, 18.601], [-2.143, 8.265, 18.583], [-0.49, 4.545, 20.381], [-3.178, 7.232, 20.387], [-5.83, 9.886, 20.39], [-3.506, 9.558, 20.425], [1.836, 4.184, 20.385], [-0.861, 6.858, 20.387], [-0.131, 2.226, 20.386], [-2.811, 4.915, 20.384], [-5.505, 7.564, 20.424], [-3.855, 3.9, 22.178], [-6.503, 6.551, 22.278], [-1.139, 1.189, 22.186], [-6.81, 8.874, 22.246], [-1.531, 3.51, 22.185], [-4.177, 6.231, 22.242], [0.547, 5.58, 22.188], [-2.196, 8.231, 22.246], [-4.819, 10.884, 22.242]]}}, {"contact_face": "(100)", "contact_strains_percent": [6.6, 6.6], "area_angstrom2": 64.2, "formula": "Co24Se36Si40Zn32", "electron_barrier_eV": 1.09, "hole_barrier_eV": 1.2, "interface_energy_J_per_m2": 1.25, "k_mesh": [4, 4, 1], "largest_force_eV_per_angstrom": 0.062, "relaxation_settled": true, "thickest_mixed_layer_angstrom": 0.0, "contact_atoms": 64, "contact_atoms_over_3.6_angstrom_from_the_semiconductors": 48, "structure_from_the_learned_potential": {"lattice_angstrom": [[8.015, 0.0, 0.0], [0.0, 8.015, 0.0], [4.024, -0.003, 37.996]], "species": ["Co", "Co", "Co", "Co", "Si", "Si", "Si", "Si", "Si", "Si", "Si", "Si", "Co", "Co", "Co", "Co", "Se", "Se", "Se", "Se", "Zn", "Zn", "Zn", "Zn", "Se", "Se", "Se", "Se", "Zn", "Zn", "Zn", "Zn", "Se", "Se", "Se", "Se", "Zn", "Zn", "Zn", "Zn", "Se", "Se", "Se", "Se", "Zn", "Zn", "Zn", "Zn", "Se", "Se", "Se", "Se", "Zn", "Zn", "Zn", "Zn", "Se", "Se", "Se", "Se", "Zn", "Zn", "Zn", "Zn", "Se", "Se", "Se", "Se", "Zn", "Zn", "Zn", "Zn", "Se", "Se", "Se", "Se", "Zn", "Zn", "Zn", "Zn", "Se", "Se", "Se", "Se", "Co", "Co", "Co", "Co", "Si", "Si", "Si", "Si", "Si", "Si", "Si", "Si", "Co", "Co", "Co", "Co", "Si", "Si", "Si", "Si", "Si", "Si", "Si", "Si", "Co", "Co", "Co", "Co", "Si", "Si", "Si", "Si", "Si", "Si", "Si", "Si", "Co", "Co", "Co", "Co", "Si", "Si", "Si", "Si", "Si", "Si", "Si", "Si"], "cartesian_positions_angstrom": [[2.003, 2.005, -15.226], [2.003, 6.012, -15.226], [6.011, 2.005, -15.226], [6.011, 6.013, -15.226], [0.002, 6.003, -13.985], [0.002, 1.995, -13.985], [4.01, 6.003, -13.985], [4.01, 1.995, -13.985], [2.003, 4.012, -13.966], [6.011, 4.012, -13.966], [2.003, 8.019, -13.966], [6.011, 8.019, -13.966], [-0.002, 3.996, -12.788], [-0.002, 8.004, -12.788], [4.006, 3.996, -12.788], [4.006, 8.004, -12.788], [4.008, 6.006, -11.342], [0.001, 1.999, -11.341], [4.008, 1.999, -11.341], [0.001, 6.006, -11.341], [2.005, 6.012, -9.912], [6.012, 2.004, -9.912], [2.005, 2.004, -9.912], [6.012, 6.012, -9.912], [2.005, 8.015, -8.503], [2.006, 4.009, -8.503], [6.013, 8.016, -8.503], [6.013, 4.008, -8.502], [4.009, 0.001, -7.084], [4.009, 4.009, -7.084], [0.002, 4.008, -7.083], [0.002, 0.002, -7.083], [4.007, 6.012, -5.667], [4.007, 2.004, -5.667], [0.0, 6.012, -5.667], [-0.0, 2.005, -5.667], [6.011, 2.004, -4.25], [6.011, 6.011, -4.25], [2.004, 2.004, -4.25], [2.004, 6.011, -4.25], [6.011, 4.007, -2.834], [6.011, 8.014, -2.834], [2.004, 4.007, -2.834], [2.004, 8.014, -2.834], [0.0, 8.014, -1.417], [0.0, 4.007, -1.417], [4.007, 8.014, -1.417], [4.007, 4.007, -1.417], [0.0, 2.004, 0.0], [0.0, 6.011, 0.0], [4.007, 2.004, 0.0], [4.007, 6.011, 0.0], [2.004, 6.011, 1.417], [2.004, 2.004, 1.417], [6.011, 6.011, 1.417], [6.011, 2.004, 1.417], [2.004, 8.014, 2.834], [2.004, 4.007, 2.834], [6.011, 8.014, 2.834], [6.011, 4.007, 2.834], [4.007, 4.007, 4.25], [4.007, 8.014, 4.25], [0.0, 4.007, 4.25], [0.0, 0.0, 4.25], [4.005, 6.01, 5.667], [4.005, 2.003, 5.667], [-0.002, 6.01, 5.667], [-0.003, 2.003, 5.667], [6.009, 6.01, 7.084], [2.001, 2.003, 7.083], [6.009, 2.002, 7.083], [2.001, 6.01, 7.084], [2.0, 4.006, 8.503], [6.006, 4.006, 8.503], [6.007, -0.001, 8.504], [2.0, -0.001, 8.504], [-0.004, 4.012, 9.914], [-0.004, 0.005, 9.914], [4.003, 4.012, 9.914], [4.003, 0.005, 9.914], [-0.002, 6.013, 11.344], [-0.002, 2.006, 11.344], [4.005, 2.006, 11.344], [4.005, 6.014, 11.344], [6.007, 2.001, 12.785], [6.007, 6.008, 12.786], [2.0, 2.001, 12.785], [2.0, 6.008, 12.786], [2.013, 4.006, 13.966], [2.013, 8.013, 13.966], [6.021, 8.013, 13.966], [6.021, 4.006, 13.966], [4.008, 2.004, 13.985], [0.001, 6.012, 13.986], [0.001, 2.005, 13.985], [4.008, 6.012, 13.986], [0.007, 4.006, 15.226], [0.007, 8.013, 15.226], [4.014, 8.013, 15.226], [4.014, 4.006, 15.226], [6.02, 4.006, 16.476], [6.02, 8.013, 16.476], [2.013, 4.006, 16.476], [2.013, 8.013, 16.476], [4.021, 6.011, 16.493], [4.021, 2.004, 16.493], [0.013, 6.011, 16.493], [0.013, 2.004, 16.493], [2.015, 2.0, 17.739], [2.015, 6.007, 17.739], [6.022, 2.0, 17.739], [6.022, 6.007, 17.739], [4.021, 2.002, 18.998], [4.021, 6.01, 18.998], [0.014, 2.002, 18.998], [0.014, 6.01, 18.998], [2.018, 4.004, 18.998], [2.018, 8.011, 18.998], [6.026, 4.004, 18.998], [6.026, 8.011, 18.998], [0.012, 8.011, 20.258], [0.012, 4.004, 20.258], [4.019, 8.011, 20.258], [4.019, 4.004, 20.258], [2.018, 8.014, 21.52], [2.018, 4.007, 21.52], [6.026, 8.014, 21.52], [6.026, 4.007, 21.52], [0.018, 2.001, 21.504], [0.018, 6.009, 21.504], [4.026, 2.001, 21.504], [4.026, 6.009, 21.504]]}, "structure_relaxed_in_r2scan": {"lattice_angstrom": [[8.015, 0.0, 0.0], [0.0, 8.015, 0.0], [4.023, -0.003, 37.93]], "species": ["Co", "Co", "Co", "Co", "Si", "Si", "Si", "Si", "Si", "Si", "Si", "Si", "Co", "Co", "Co", "Co", "Se", "Se", "Se", "Se", "Zn", "Zn", "Zn", "Zn", "Se", "Se", "Se", "Se", "Zn", "Zn", "Zn", "Zn", "Se", "Se", "Se", "Se", "Zn", "Zn", "Zn", "Zn", "Se", "Se", "Se", "Se", "Zn", "Zn", "Zn", "Zn", "Se", "Se", "Se", "Se", "Zn", "Zn", "Zn", "Zn", "Se", "Se", "Se", "Se", "Zn", "Zn", "Zn", "Zn", "Se", "Se", "Se", "Se", "Zn", "Zn", "Zn", "Zn", "Se", "Se", "Se", "Se", "Zn", "Zn", "Zn", "Zn", "Se", "Se", "Se", "Se", "Co", "Co", "Co", "Co", "Si", "Si", "Si", "Si", "Si", "Si", "Si", "Si", "Co", "Co", "Co", "Co", "Si", "Si", "Si", "Si", "Si", "Si", "Si", "Si", "Co", "Co", "Co", "Co", "Si", "Si", "Si", "Si", "Si", "Si", "Si", "Si", "Co", "Co", "Co", "Co", "Si", "Si", "Si", "Si", "Si", "Si", "Si", "Si"], "cartesian_positions_angstrom": [[2.006, 2.005, -15.222], [2.006, 6.012, -15.222], [6.013, 2.005, -15.222], [6.013, 6.012, -15.222], [0.002, 6.007, -13.979], [0.002, 2.0, -13.979], [4.009, 6.007, -13.979], [4.009, 2.0, -13.979], [2.004, 4.008, -13.939], [6.011, 4.008, -13.939], [2.004, 8.015, -13.939], [6.011, 8.015, -13.939], [0.0, 4.004, -12.788], [0.0, 8.011, -12.788], [4.008, 4.004, -12.788], [4.008, 8.011, -12.788], [4.007, 6.007, -11.333], [0.0, 2.0, -11.333], [4.007, 2.0, -11.333], [0.0, 6.007, -11.333], [2.004, 6.009, -9.923], [6.011, 2.002, -9.923], [2.004, 2.002, -9.923], [6.011, 6.009, -9.923], [2.004, 8.013, -8.503], [2.004, 4.005, -8.503], [6.011, 8.013, -8.503], [6.011, 4.005, -8.503], [4.008, -0.0, -7.086], [4.008, 4.007, -7.086], [0.001, 4.007, -7.086], [0.001, -0.0, -7.086], [4.007, 6.01, -5.668], [4.007, 2.003, -5.668], [0.0, 6.01, -5.668], [0.0, 2.003, -5.668], [6.011, 2.004, -4.25], [6.011, 6.011, -4.25], [2.004, 2.004, -4.25], [2.004, 6.011, -4.25], [6.011, 4.007, -2.834], [6.011, 8.014, -2.834], [2.004, 4.007, -2.834], [2.004, 8.014, -2.834], [0.0, 8.014, -1.417], [0.0, 4.007, -1.417], [4.007, 8.014, -1.417], [4.007, 4.007, -1.417], [0.0, 2.004, 0.0], [0.0, 6.011, 0.0], [4.007, 2.004, 0.0], [4.007, 6.011, 0.0], [2.004, 6.011, 1.417], [2.004, 2.004, 1.417], [6.011, 6.011, 1.417], [6.011, 2.004, 1.417], [2.004, 8.014, 2.834], [2.004, 4.007, 2.834], [6.011, 8.014, 2.834], [6.011, 4.007, 2.834], [4.007, 4.007, 4.25], [4.007, 8.014, 4.25], [0.0, 4.007, 4.25], [0.0, 0.0, 4.25], [4.006, 6.011, 5.671], [4.006, 2.004, 5.671], [-0.001, 6.011, 5.671], [-0.001, 2.004, 5.671], [6.01, 6.01, 7.092], [2.002, 2.003, 7.092], [6.01, 2.003, 7.092], [2.002, 6.01, 7.092], [2.002, 4.007, 8.512], [6.009, 4.007, 8.512], [6.009, -0.0, 8.512], [2.002, -0.0, 8.512], [-0.002, 4.007, 9.936], [-0.002, -0.0, 9.936], [4.005, 4.007, 9.936], [4.005, 0.0, 9.936], [-0.0, 6.01, 11.351], [-0.0, 2.003, 11.351], [4.007, 2.003, 11.351], [4.007, 6.01, 11.351], [6.011, 2.002, 12.81], [6.011, 6.009, 12.81], [2.004, 2.002, 12.81], [2.004, 6.009, 12.81], [2.01, 4.005, 13.963], [2.01, 8.013, 13.963], [6.017, 8.013, 13.963], [6.017, 4.005, 13.963], [4.008, 2.0, 14.003], [0.0, 6.008, 14.003], [0.0, 2.0, 14.003], [4.008, 6.008, 14.003], [0.006, 4.004, 15.248], [0.006, 8.011, 15.248], [4.013, 8.011, 15.248], [4.013, 4.004, 15.248], [6.016, 4.003, 16.46], [6.016, 8.01, 16.46], [2.009, 4.003, 16.46], [2.009, 8.01, 16.46], [4.018, 6.008, 16.479], [4.018, 2.0, 16.479], [0.01, 6.008, 16.479], [0.011, 2.0, 16.479], [2.013, 1.999, 17.737], [2.013, 6.007, 17.737], [6.021, 1.999, 17.737], [6.021, 6.007, 17.737], [4.016, 2.002, 18.98], [4.016, 6.009, 18.98], [0.009, 2.002, 18.98], [0.009, 6.009, 18.98], [2.019, 4.003, 18.98], [2.019, 8.01, 18.98], [6.026, 4.003, 18.98], [6.026, 8.01, 18.98], [0.015, 8.012, 20.222], [0.015, 4.005, 20.222], [4.022, 8.012, 20.222], [4.022, 4.005, 20.222], [2.017, 8.012, 21.497], [2.017, 4.005, 21.497], [6.024, 8.012, 21.497], [6.024, 4.005, 21.497], [0.018, 2.001, 21.479], [0.018, 6.008, 21.479], [4.025, 2.001, 21.479], [4.025, 6.008, 21.479]]}}, {"contact_face": "(100)", "contact_strains_percent": [-4.6, -4.6], "area_angstrom2": 64.2, "formula": "Co25Se36Si40Zn32", "electron_barrier_eV": 0.87, "hole_barrier_eV": 1.42, "interface_energy_J_per_m2": 1.74, "k_mesh": [4, 4, 1], "largest_force_eV_per_angstrom": 0.108, "relaxation_settled": true, "thickest_mixed_layer_angstrom": 0.0, "contact_atoms": 65, "contact_atoms_over_3.6_angstrom_from_the_semiconductors": 41, "structure_from_the_learned_potential": {"lattice_angstrom": [[8.015, 0.0, 0.0], [0.0, 8.015, 0.0], [-2.793, -0.376, 37.053]], "species": ["Co", "Co", "Co", "Co", "Co", "Si", "Si", "Si", "Si", "Si", "Si", "Si", "Si", "Si", "Si", "Co", "Co", "Co", "Co", "Co", "Se", "Se", "Se", "Se", "Zn", "Zn", "Zn", "Zn", "Se", "Se", "Se", "Se", "Zn", "Zn", "Zn", "Zn", "Se", "Se", "Se", "Se", "Zn", "Zn", "Zn", "Zn", "Se", "Se", "Se", "Se", "Zn", "Zn", "Zn", "Zn", "Se", "Se", "Se", "Se", "Zn", "Zn", "Zn", "Zn", "Se", "Se", "Se", "Se", "Zn", "Zn", "Zn", "Zn", "Se", "Se", "Se", "Se", "Zn", "Zn", "Zn", "Zn", "Se", "Se", "Se", "Se", "Zn", "Zn", "Zn", "Zn", "Se", "Se", "Se", "Se", "Co", "Co", "Co", "Co", "Co", "Si", "Si", "Si", "Si", "Si", "Si", "Si", "Si", "Si", "Si", "Co", "Co", "Co", "Co", "Co", "Si", "Si", "Si", "Si", "Si", "Si", "Si", "Si", "Si", "Si", "Co", "Co", "Co", "Co", "Co", "Si", "Si", "Si", "Si", "Si", "Si", "Si", "Si", "Si", "Si"], "cartesian_positions_angstrom": [[2.773, 4.457, -15.661], [1.236, 7.532, -15.717], [7.388, 2.718, -15.7], [4.624, 1.243, -15.696], [6.065, 5.976, -15.619], [0.421, 1.155, -14.399], [3.594, 2.798, -14.373], [1.137, 3.555, -14.388], [2.873, 0.396, -14.41], [4.395, 5.246, -14.238], [2.013, 5.998, -14.165], [7.676, 6.731, -14.208], [6.012, 1.982, -14.014], [6.703, 4.34, -14.146], [5.35, 7.632, -14.19], [2.0, 1.97, -13.012], [3.664, 6.952, -12.911], [0.376, 5.014, -12.879], [4.929, 3.54, -12.779], [7.109, 0.431, -12.785], [8.04, 2.377, -11.412], [3.979, 1.625, -11.416], [7.93, 6.603, -11.238], [4.101, 5.404, -11.234], [2.008, 6.011, -9.989], [2.006, 2.005, -9.942], [6.014, 2.002, -9.924], [6.013, 6.009, -9.853], [2.036, 8.007, -8.529], [1.975, 4.017, -8.527], [5.995, 0.022, -8.482], [6.031, 3.981, -8.48], [0.023, 7.991, -7.107], [3.989, 4.03, -7.106], [3.996, 0.038, -7.063], [0.016, 3.97, -7.062], [4.008, 6.026, -5.676], [4.002, 2.039, -5.664], [-0.001, 5.996, -5.675], [0.005, 1.966, -5.664], [6.011, 2.004, -4.25], [6.011, 6.011, -4.25], [2.004, 2.004, -4.25], [2.004, 6.011, -4.25], [6.011, 4.007, -2.834], [6.011, 8.014, -2.834], [2.004, 4.007, -2.834], [2.004, 8.014, -2.834], [0.0, 8.014, -1.417], [0.0, 4.007, -1.417], [4.007, 8.014, -1.417], [4.007, 4.007, -1.417], [0.0, 2.004, 0.0], [0.0, 6.011, 0.0], [4.007, 2.004, 0.0], [4.007, 6.011, 0.0], [2.004, 6.011, 1.417], [2.004, 2.004, 1.417], [6.011, 6.011, 1.417], [6.011, 2.004, 1.417], [2.004, 8.014, 2.834], [2.004, 4.007, 2.834], [6.011, 8.014, 2.834], [6.011, 4.007, 2.834], [4.007, 4.007, 4.25], [4.007, 8.014, 4.25], [0.0, 4.007, 4.25], [0.0, 0.0, 4.25], [4.044, 6.016, 5.665], [3.968, 1.998, 5.665], [0.009, 6.01, 5.676], [-0.022, 2.003, 5.676], [2.038, 6.025, 7.059], [5.968, 1.986, 7.066], [6.031, 6.031, 7.109], [1.976, 1.982, 7.104], [2.026, 4.025, 8.476], [5.982, 3.988, 8.483], [6.004, 0.027, 8.537], [1.987, 7.983, 8.527], [-0.002, 4.006, 9.848], [4.002, 4.01, 9.926], [3.989, 0.004, 9.955], [8.005, 0.005, 9.987], [0.604, 2.097, 11.232], [7.416, 5.915, 11.238], [4.391, 1.982, 11.418], [3.598, 6.03, 11.418], [5.56, 5.089, 12.768], [2.453, 2.924, 12.797], [1.026, 6.364, 12.858], [7.044, 1.643, 12.881], [4.034, 0.006, 13.014], [6.365, 3.325, 14.161], [1.664, 4.695, 14.187], [4.02, 3.998, 14.033], [0.032, -0.004, 14.103], [7.298, 5.647, 14.156], [0.735, 2.378, 14.231], [2.448, 7.166, 14.387], [5.621, 0.845, 14.409], [3.186, 1.578, 14.39], [4.883, 6.438, 14.385], [-0.027, 4.035, 15.6], [4.759, 2.563, 15.69], [3.306, 5.436, 15.656], [6.577, 7.229, 15.699], [1.5, 0.768, 15.695], [3.17, 1.616, 17.079], [0.032, 0.011, 17.273], [4.891, 6.376, 17.041], [1.607, 4.792, 17.007], [6.426, 3.234, 17.09], [7.279, 5.608, 17.164], [4.005, 4.005, 17.269], [0.752, 2.421, 17.07], [5.645, 0.844, 17.045], [2.451, 7.158, 17.004], [4.052, -0.038, 18.406], [0.928, 6.39, 18.54], [5.651, 4.788, 18.552], [2.305, 3.246, 18.511], [7.197, 1.642, 18.605], [0.804, 2.439, 20.015], [5.595, 0.775, 19.961], [2.502, 7.199, 19.972], [7.27, 5.614, 19.871], [3.979, 4.015, 19.91], [4.845, 6.396, 19.926], [1.631, 4.828, 20.042], [6.364, 3.206, 20.054], [3.21, 1.592, 19.716], [0.085, 0.008, 19.972]]}, "structure_relaxed_in_r2scan": {"lattice_angstrom": [[8.015, 0.0, 0.0], [0.0, 8.015, 0.0], [-2.781, -0.372, 37.015]], "species": ["Co", "Co", "Co", "Co", "Co", "Si", "Si", "Si", "Si", "Si", "Si", "Si", "Si", "Si", "Si", "Co", "Co", "Co", "Co", "Co", "Se", "Se", "Se", "Se", "Zn", "Zn", "Zn", "Zn", "Se", "Se", "Se", "Se", "Zn", "Zn", "Zn", "Zn", "Se", "Se", "Se", "Se", "Zn", "Zn", "Zn", "Zn", "Se", "Se", "Se", "Se", "Zn", "Zn", "Zn", "Zn", "Se", "Se", "Se", "Se", "Zn", "Zn", "Zn", "Zn", "Se", "Se", "Se", "Se", "Zn", "Zn", "Zn", "Zn", "Se", "Se", "Se", "Se", "Zn", "Zn", "Zn", "Zn", "Se", "Se", "Se", "Se", "Zn", "Zn", "Zn", "Zn", "Se", "Se", "Se", "Se", "Co", "Co", "Co", "Co", "Co", "Si", "Si", "Si", "Si", "Si", "Si", "Si", "Si", "Si", "Si", "Co", "Co", "Co", "Co", "Co", "Si", "Si", "Si", "Si", "Si", "Si", "Si", "Si", "Si", "Si", "Co", "Co", "Co", "Co", "Co", "Si", "Si", "Si", "Si", "Si", "Si", "Si", "Si", "Si", "Si"], "cartesian_positions_angstrom": [[2.777, 4.375, -15.684], [1.22, 7.612, -15.698], [7.359, 2.67, -15.668], [4.656, 1.25, -15.653], [6.0, 6.016, -15.628], [0.416, 1.167, -14.36], [3.598, 2.791, -14.37], [1.12, 3.545, -14.404], [2.869, 0.41, -14.401], [4.362, 5.241, -14.262], [1.992, 5.99, -14.308], [7.651, 6.75, -14.26], [6.011, 1.98, -13.957], [6.682, 4.353, -14.225], [5.328, 7.631, -14.168], [2.007, 1.988, -12.996], [3.606, 6.919, -12.927], [0.367, 5.044, -12.936], [4.93, 3.557, -12.769], [7.097, 0.419, -12.751], [8.045, 2.335, -11.424], [3.978, 1.676, -11.42], [7.954, 6.579, -11.259], [4.1, 5.412, -11.251], [2.018, 6.006, -9.98], [2.005, 2.008, -9.94], [6.014, 2.002, -9.93], [6.026, 6.007, -9.887], [2.031, 8.009, -8.523], [1.983, 4.012, -8.515], [5.99, 0.017, -8.491], [6.041, 3.983, -8.486], [0.014, 7.992, -7.113], [4.002, 4.027, -7.11], [3.994, 0.03, -7.064], [0.018, 3.974, -7.059], [4.008, 6.022, -5.672], [4.004, 2.034, -5.665], [-0.0, 6.0, -5.671], [0.005, 1.969, -5.664], [6.011, 2.004, -4.25], [6.011, 6.011, -4.25], [2.004, 2.004, -4.25], [2.004, 6.011, -4.25], [6.011, 4.007, -2.834], [6.011, 8.014, -2.834], [2.004, 4.007, -2.834], [2.004, 8.014, -2.834], [0.0, 8.014, -1.417], [0.0, 4.007, -1.417], [4.007, 8.014, -1.417], [4.007, 4.007, -1.417], [0.0, 2.004, 0.0], [0.0, 6.011, 0.0], [4.007, 2.004, 0.0], [4.007, 6.011, 0.0], [2.004, 6.011, 1.417], [2.004, 2.004, 1.417], [6.011, 6.011, 1.417], [6.011, 2.004, 1.417], [2.004, 8.014, 2.834], [2.004, 4.007, 2.834], [6.011, 8.014, 2.834], [6.011, 4.007, 2.834], [4.007, 4.007, 4.25], [4.007, 8.014, 4.25], [0.0, 4.007, 4.25], [0.0, 0.0, 4.25], [4.04, 6.016, 5.662], [3.975, 2.0, 5.663], [0.009, 6.011, 5.672], [-0.013, 2.005, 5.673], [2.035, 6.029, 7.057], [5.977, 1.991, 7.064], [6.031, 6.025, 7.112], [1.982, 1.999, 7.108], [2.026, 4.038, 8.485], [5.991, 3.987, 8.49], [6.013, 0.027, 8.522], [1.993, 7.994, 8.512], [0.003, 4.015, 9.884], [4.006, 4.015, 9.933], [3.996, 0.005, 9.938], [8.014, 0.009, 9.977], [0.593, 2.088, 11.248], [7.446, 5.942, 11.256], [4.334, 1.977, 11.417], [3.668, 6.05, 11.429], [5.587, 5.098, 12.752], [2.448, 2.919, 12.769], [0.976, 6.385, 12.921], [7.089, 1.621, 12.921], [4.024, 0.004, 13.007], [6.387, 3.338, 14.175], [1.653, 4.682, 14.214], [4.025, 4.005, 13.95], [0.025, -0.004, 14.278], [7.281, 5.655, 14.245], [0.759, 2.362, 14.262], [2.458, 7.146, 14.407], [5.599, 0.873, 14.403], [3.207, 1.593, 14.38], [4.85, 6.426, 14.372], [-0.009, 4.007, 15.618], [4.738, 2.658, 15.664], [3.328, 5.357, 15.651], [6.45, 7.24, 15.692], [1.608, 0.778, 15.702], [3.201, 1.622, 17.076], [0.015, 0.009, 17.14], [4.87, 6.378, 17.075], [1.588, 4.79, 17.061], [6.442, 3.239, 17.118], [7.248, 5.616, 17.107], [4.028, 4.017, 17.315], [0.784, 2.411, 17.078], [5.617, 0.872, 17.034], [2.456, 7.135, 17.025], [4.047, -0.03, 18.408], [0.848, 6.42, 18.506], [5.66, 4.809, 18.578], [2.364, 3.228, 18.51], [7.21, 1.621, 18.539], [0.815, 2.408, 19.94], [5.608, 0.783, 19.894], [2.469, 7.204, 19.883], [7.254, 5.633, 19.938], [3.986, 4.027, 19.954], [4.834, 6.418, 19.934], [1.616, 4.828, 19.949], [6.358, 3.178, 19.994], [3.218, 1.583, 19.695], [0.087, 0.03, 19.945]]}}, {"contact_face": "(110)", "contact_strains_percent": [1.1, -4.6], "area_angstrom2": 96.3, "formula": "Co35Se54Si70Zn48", "electron_barrier_eV": 0.92, "hole_barrier_eV": 1.37, "interface_energy_J_per_m2": 1.81, "rough_electron_barriers_at_the_semiconductors_upper_and_lower_faces_from_the_field_in_its_middle_eV": [1.04, 0.79], "k_mesh": [4, 4, 1], "largest_force_eV_per_angstrom": 0.094, "relaxation_settled": true, "thickest_mixed_layer_angstrom": 0.0, "contact_atoms": 105, "contact_atoms_over_3.6_angstrom_from_the_semiconductors": 75, "structure_from_the_learned_potential": {"lattice_angstrom": [[4.007, 8.015, 0.0], [-8.015, 8.015, 0.0], [-2.989, 1.455, 38.312]], "species": ["Co", "Si", "Si", "Si", "Si", "Si", "Si", "Si", "Si", "Si", "Si", "Co", "Co", "Co", "Co", "Si", "Co", "Si", "Si", "Si", "Si", "Si", "Si", "Si", "Si", "Co", "Co", "Si", "Co", "Co", "Se", "Se", "Se", "Se", "Se", "Se", "Zn", "Zn", "Zn", "Zn", "Zn", "Zn", "Se", "Se", "Se", "Se", "Se", "Se", "Zn", "Zn", "Zn", "Zn", "Zn", "Zn", "Se", "Se", "Se", "Se", "Se", "Se", "Zn", "Zn", "Zn", "Zn", "Zn", "Zn", "Se", "Se", "Se", "Se", "Se", "Se", "Zn", "Zn", "Zn", "Zn", "Zn", "Zn", "Se", "Se", "Se", "Se", "Se", "Se", "Zn", "Zn", "Zn", "Zn", "Zn", "Zn", "Se", "Se", "Se", "Se", "Se", "Se", "Zn", "Zn", "Zn", "Zn", "Zn", "Zn", "Se", "Se", "Se", "Se", "Se", "Se", "Zn", "Zn", "Zn", "Zn", "Zn", "Zn", "Se", "Se", "Se", "Se", "Se", "Se", "Zn", "Zn", "Zn", "Zn", "Zn", "Zn", "Se", "Se", "Se", "Se", "Se", "Se", "Co", "Co", "Co", "Co", "Si", "Co", "Si", "Si", "Si", "Si", "Si", "Si", "Si", "Si", "Si", "Co", "Co", "Co", "Si", "Si", "Si", "Si", "Si", "Si", "Si", "Si", "Si", "Si", "Co", "Co", "Co", "Co", "Co", "Co", "Co", "Si", "Si", "Si", "Si", "Si", "Si", "Si", "Si", "Si", "Si", "Co", "Co", "Co", "Co", "Co", "Si", "Si", "Si", "Si", "Si", "Si", "Si", "Si", "Si", "Si", "Co", "Co", "Co", "Co", "Co", "Si", "Si", "Si", "Si", "Si", "Si", "Si", "Si", "Si", "Si"], "cartesian_positions_angstrom": [[-2.31, 8.527, -15.568], [-2.574, 13.021, -15.426], [-1.397, 10.616, -15.442], [-5.616, 11.496, -15.363], [-4.479, 9.132, -15.39], [-2.174, 4.264, -15.32], [-0.918, 1.881, -15.301], [-3.35, 6.542, -15.339], [1.038, 5.954, -15.307], [-0.089, 8.185, -15.319], [-3.758, 15.66, -15.294], [-4.755, 13.621, -15.281], [0.839, 10.252, -15.26], [-5.557, 7.07, -15.273], [0.128, 3.886, -15.156], [-6.069, 8.447, -13.596], [-2.205, 11.679, -13.618], [-5.101, 5.653, -13.543], [-1.74, 7.412, -13.594], [2.715, 6.877, -13.471], [1.428, 9.05, -13.461], [-0.67, 5.063, -13.434], [-2.701, 9.516, -13.554], [0.081, 11.436, -13.468], [0.984, 2.765, -13.421], [-2.869, 5.405, -13.441], [-4.769, 10.41, -13.44], [-4.215, 12.556, -13.406], [0.489, 7.038, -13.389], [-0.274, 0.856, -13.375], [-3.926, 6.394, -11.454], [0.122, 10.152, -11.381], [-4.114, 13.883, -11.371], [-0.026, 2.056, -11.33], [0.125, 5.968, -11.306], [-4.164, 9.929, -11.2], [-5.911, 5.924, -10.043], [-2.038, 10.058, -10.054], [-1.938, 6.079, -9.95], [-2.007, 2.136, -9.867], [2.037, 5.891, -9.816], [-6.097, 9.935, -9.803], [2.016, 8.033, -8.561], [-1.987, 12.008, -8.558], [-1.982, 8.083, -8.553], [-6.047, 7.888, -8.51], [-1.989, 4.109, -8.478], [-6.04, 11.953, -8.404], [-4.004, 8.006, -7.124], [0.015, 8.046, -7.113], [-0.01, 12.048, -7.09], [3.985, 7.982, -7.08], [-3.98, 12.0, -7.082], [-0.018, 4.03, -7.007], [-0.006, 1.982, -5.669], [-0.001, 6.057, -5.662], [0.002, 10.036, -5.683], [-4.006, 6.026, -5.674], [-4.002, 9.994, -5.681], [-4.01, 14.002, -5.667], [-6.011, 6.011, -4.25], [-6.011, 10.018, -4.25], [2.004, 6.011, -4.25], [-2.004, 2.004, -4.25], [-2.004, 6.011, -4.25], [-2.004, 10.018, -4.25], [-6.011, 8.014, -2.834], [-6.011, 12.022, -2.834], [2.004, 8.014, -2.834], [-2.004, 4.007, -2.834], [-2.004, 8.014, -2.834], [-2.004, 12.022, -2.834], [-4.007, 4.007, -1.417], [-4.007, 8.014, -1.417], [-4.007, 12.022, -1.417], [-8.014, 8.014, -1.417], [0.0, 4.007, -1.417], [0.0, 8.014, -1.417], [-4.007, 6.011, 0.0], [-4.007, 10.018, 0.0], [-4.007, 14.025, 0.0], [0.0, 2.004, 0.0], [0.0, 6.011, 0.0], [0.0, 10.018, 0.0], [-2.004, 2.004, 1.417], [-2.004, 6.011, 1.417], [-2.004, 10.018, 1.417], [-6.011, 6.011, 1.417], [-6.011, 10.018, 1.417], [2.004, 6.011, 1.417], [-2.004, 4.007, 2.834], [-2.004, 8.014, 2.834], [-2.004, 12.022, 2.834], [-6.011, 8.014, 2.834], [-6.011, 12.022, 2.834], [2.004, 8.014, 2.834], [-8.014, 8.014, 4.25], [0.0, 4.007, 4.25], [0.0, 8.014, 4.25], [-4.007, 4.007, 4.25], [-4.007, 8.014, 4.25], [-4.007, 12.022, 4.25], [-0.029, 2.004, 5.659], [0.037, 6.013, 5.661], [-0.014, 10.026, 5.678], [-4.015, 6.016, 5.684], [-4.033, 10.009, 5.677], [-3.977, 14.018, 5.663], [-1.972, 6.03, 7.046], [-2.027, 9.98, 7.078], [-6.057, 9.984, 7.075], [2.047, 5.986, 7.083], [-2.015, 2.062, 7.103], [-6.014, 6.032, 7.117], [2.058, 8.027, 8.433], [-6.02, 11.961, 8.486], [-2.007, 11.993, 8.514], [-1.996, 7.995, 8.516], [-2.002, 4.099, 8.52], [-6.049, 8.021, 8.589], [0.071, 8.05, 9.879], [-3.995, 7.908, 9.932], [0.008, 4.122, 9.958], [-3.979, 12.069, 9.891], [-0.048, 11.971, 9.957], [3.965, 7.991, 10.034], [0.746, 10.035, 11.054], [-4.805, 13.941, 11.111], [-0.353, 6.146, 11.377], [-4.49, 6.005, 11.431], [0.481, 2.24, 11.493], [-3.65, 9.727, 11.506], [0.683, 10.115, 13.36], [-4.911, 13.322, 13.368], [-5.738, 6.872, 13.388], [-2.502, 8.688, 13.421], [0.855, 5.668, 13.414], [-0.175, 3.554, 13.428], [-1.142, 1.492, 13.454], [-4.792, 8.892, 13.436], [-3.457, 6.64, 13.48], [-1.515, 10.725, 13.531], [-3.928, 15.368, 13.513], [-2.682, 12.819, 13.536], [-5.946, 11.389, 13.519], [-0.369, 8.166, 13.567], [-2.325, 4.083, 13.6], [0.286, 6.9, 15.262], [-2.907, 5.375, 15.282], [-5.355, 10.109, 15.226], [-0.672, 4.837, 15.298], [2.525, 6.433, 15.306], [-5.145, 5.78, 15.313], [-3.104, 9.727, 15.338], [0.114, 11.287, 15.363], [-4.334, 12.18, 15.336], [-6.322, 8.027, 15.333], [1.246, 8.996, 15.361], [-1.942, 7.445, 15.347], [0.42, 2.529, 15.348], [3.476, 8.501, 15.41], [-2.104, 11.751, 15.507], [0.7, 10.158, 17.26], [-5.718, 6.907, 17.232], [-0.126, 3.731, 17.225], [-2.526, 8.538, 17.236], [-4.953, 13.313, 17.232], [-2.716, 12.898, 17.331], [-1.089, 1.657, 17.288], [-3.492, 6.482, 17.264], [-5.915, 11.257, 17.194], [-0.287, 8.095, 17.234], [0.846, 5.793, 17.239], [-1.533, 10.577, 17.333], [-3.95, 15.355, 17.285], [-2.347, 4.212, 17.262], [-4.753, 8.962, 17.186], [-2.912, 5.343, 19.197], [-5.346, 10.094, 19.058], [0.286, 6.968, 19.145], [-2.14, 11.721, 19.222], [-0.508, 0.508, 19.193], [-6.307, 8.029, 19.143], [-0.685, 4.897, 19.143], [-3.101, 9.674, 19.153], [2.505, 6.47, 19.134], [0.106, 11.312, 19.179], [1.271, 9.02, 19.183], [-5.143, 5.746, 19.16], [0.447, 2.582, 19.139], [-1.941, 7.392, 19.154], [-4.368, 12.155, 19.132], [-2.518, 8.517, 21.071], [-4.976, 13.312, 21.037], [0.709, 10.195, 21.097], [-5.739, 6.862, 21.076], [-0.088, 3.76, 21.063], [-5.892, 11.224, 20.961], [-0.289, 8.145, 21.056], [-2.73, 12.859, 21.093], [-1.074, 1.685, 21.074], [-3.494, 6.471, 21.124], [-2.32, 4.217, 21.122], [-4.735, 8.885, 20.908], [0.829, 5.853, 21.054], [-1.534, 10.574, 21.103], [-3.959, 15.363, 21.075]]}, "structure_relaxed_in_r2scan": {"lattice_angstrom": [[4.007, 8.015, 0.0], [-8.015, 8.015, 0.0], [-3.01, 1.466, 38.305]], "species": ["Co", "Si", "Si", "Si", "Si", "Si", "Si", "Si", "Si", "Si", "Si", "Co", "Co", "Co", "Co", "Si", "Co", "Si", "Si", "Si", "Si", "Si", "Si", "Si", "Si", "Co", "Co", "Si", "Co", "Co", "Se", "Se", "Se", "Se", "Se", "Se", "Zn", "Zn", "Zn", "Zn", "Zn", "Zn", "Se", "Se", "Se", "Se", "Se", "Se", "Zn", "Zn", "Zn", "Zn", "Zn", "Zn", "Se", "Se", "Se", "Se", "Se", "Se", "Zn", "Zn", "Zn", "Zn", "Zn", "Zn", "Se", "Se", "Se", "Se", "Se", "Se", "Zn", "Zn", "Zn", "Zn", "Zn", "Zn", "Se", "Se", "Se", "Se", "Se", "Se", "Zn", "Zn", "Zn", "Zn", "Zn", "Zn", "Se", "Se", "Se", "Se", "Se", "Se", "Zn", "Zn", "Zn", "Zn", "Zn", "Zn", "Se", "Se", "Se", "Se", "Se", "Se", "Zn", "Zn", "Zn", "Zn", "Zn", "Zn", "Se", "Se", "Se", "Se", "Se", "Se", "Zn", "Zn", "Zn", "Zn", "Zn", "Zn", "Se", "Se", "Se", "Se", "Se", "Se", "Co", "Co", "Co", "Co", "Si", "Co", "Si", "Si", "Si", "Si", "Si", "Si", "Si", "Si", "Si", "Co", "Co", "Co", "Si", "Si", "Si", "Si", "Si", "Si", "Si", "Si", "Si", "Si", "Co", "Co", "Co", "Co", "Co", "Co", "Co", "Si", "Si", "Si", "Si", "Si", "Si", "Si", "Si", "Si", "Si", "Co", "Co", "Co", "Co", "Co", "Si", "Si", "Si", "Si", "Si", "Si", "Si", "Si", "Si", "Si", "Co", "Co", "Co", "Co", "Co", "Si", "Si", "Si", "Si", "Si", "Si", "Si", "Si", "Si", "Si"], "cartesian_positions_angstrom": [[-2.288, 8.571, -15.586], [-2.554, 13.032, -15.403], [-1.374, 10.625, -15.405], [-5.603, 11.501, -15.351], [-4.464, 9.134, -15.387], [-2.169, 4.288, -15.326], [-0.892, 1.882, -15.348], [-3.335, 6.583, -15.366], [1.059, 5.939, -15.358], [-0.076, 8.175, -15.345], [-3.75, 15.666, -15.313], [-4.726, 13.618, -15.278], [0.868, 10.253, -15.263], [-5.553, 7.086, -15.287], [0.13, 3.884, -15.142], [-6.058, 8.467, -13.605], [-2.166, 11.692, -13.565], [-5.069, 5.679, -13.55], [-1.718, 7.423, -13.626], [2.747, 6.891, -13.476], [1.421, 9.035, -13.467], [-0.687, 5.032, -13.383], [-2.717, 9.503, -13.552], [0.127, 11.46, -13.486], [1.02, 2.8, -13.385], [-2.85, 5.44, -13.466], [-4.763, 10.4, -13.402], [-4.201, 12.554, -13.391], [0.521, 6.996, -13.438], [-0.288, 0.906, -13.406], [-4.072, 6.501, -11.442], [0.147, 10.117, -11.406], [-4.133, 13.975, -11.405], [-0.002, 2.049, -11.308], [0.118, 6.01, -11.294], [-4.104, 10.356, -11.102], [-5.951, 5.904, -9.996], [-1.998, 9.945, -10.044], [-2.01, 6.034, -10.052], [-1.995, 2.129, -9.865], [2.036, 5.874, -9.813], [-6.054, 9.897, -9.828], [2.015, 8.025, -8.553], [-1.983, 11.963, -8.554], [-1.987, 8.005, -8.556], [-6.053, 7.885, -8.49], [-2.007, 4.11, -8.494], [-6.05, 11.944, -8.396], [-4.004, 8.001, -7.126], [0.014, 8.033, -7.118], [-0.019, 12.044, -7.09], [3.973, 7.991, -7.069], [-3.981, 11.991, -7.091], [-0.032, 4.041, -7.02], [-0.011, 1.995, -5.667], [-0.003, 6.056, -5.656], [0.002, 10.029, -5.685], [-4.006, 6.02, -5.669], [-4.001, 9.989, -5.679], [-4.01, 13.997, -5.668], [-6.011, 6.011, -4.25], [-6.011, 10.018, -4.25], [2.004, 6.011, -4.25], [-2.004, 2.004, -4.25], [-2.004, 6.011, -4.25], [-2.004, 10.018, -4.25], [-6.011, 8.014, -2.834], [-6.011, 12.022, -2.834], [2.004, 8.014, -2.834], [-2.004, 4.007, -2.834], [-2.004, 8.014, -2.834], [-2.004, 12.022, -2.834], [-4.007, 4.007, -1.417], [-4.007, 8.014, -1.417], [-4.007, 12.022, -1.417], [-8.014, 8.014, -1.417], [0.0, 4.007, -1.417], [0.0, 8.014, -1.417], [-4.007, 6.011, 0.0], [-4.007, 10.018, 0.0], [-4.007, 14.025, 0.0], [0.0, 2.004, 0.0], [0.0, 6.011, 0.0], [0.0, 10.018, 0.0], [-2.004, 2.004, 1.417], [-2.004, 6.011, 1.417], [-2.004, 10.018, 1.417], [-6.011, 6.011, 1.417], [-6.011, 10.018, 1.417], [2.004, 6.011, 1.417], [-2.004, 4.007, 2.834], [-2.004, 8.014, 2.834], [-2.004, 12.022, 2.834], [-6.011, 8.014, 2.834], [-6.011, 12.022, 2.834], [2.004, 8.014, 2.834], [-8.014, 8.014, 4.25], [0.0, 4.007, 4.25], [0.0, 8.014, 4.25], [-4.007, 4.007, 4.25], [-4.007, 8.014, 4.25], [-4.007, 12.022, 4.25], [-0.024, 2.002, 5.655], [0.029, 6.005, 5.654], [-0.02, 10.023, 5.669], [-4.023, 6.011, 5.673], [-4.033, 10.01, 5.672], [-4.0, 14.012, 5.662], [-1.982, 6.015, 7.039], [-2.027, 9.986, 7.084], [-6.053, 9.98, 7.081], [2.025, 5.937, 7.1], [-2.021, 2.037, 7.093], [-6.03, 6.015, 7.107], [2.03, 7.994, 8.412], [-6.038, 11.932, 8.534], [-2.044, 11.998, 8.51], [-2.003, 7.98, 8.491], [-2.02, 4.07, 8.494], [-6.041, 8.005, 8.558], [0.04, 7.993, 9.88], [-3.992, 7.916, 9.926], [-0.051, 4.018, 9.979], [-3.983, 11.997, 9.988], [-0.072, 11.98, 9.937], [3.962, 7.928, 9.962], [0.673, 10.012, 11.007], [-4.808, 13.952, 11.114], [-0.381, 6.063, 11.403], [-4.444, 6.016, 11.406], [0.338, 2.06, 11.495], [-3.636, 9.77, 11.461], [0.589, 10.088, 13.327], [-4.907, 13.37, 13.398], [-5.673, 6.899, 13.413], [-2.445, 8.748, 13.44], [0.882, 5.702, 13.448], [-0.099, 3.596, 13.361], [-1.212, 1.627, 13.438], [-4.742, 8.917, 13.445], [-3.385, 6.665, 13.451], [-1.552, 10.815, 13.54], [-3.828, 15.328, 13.514], [-2.68, 12.883, 13.562], [-5.88, 11.406, 13.538], [-0.355, 8.083, 13.546], [-2.32, 4.043, 13.565], [0.283, 6.897, 15.278], [-2.868, 5.359, 15.265], [-5.316, 10.135, 15.251], [-0.655, 4.833, 15.293], [2.526, 6.479, 15.336], [-5.101, 5.806, 15.316], [-3.068, 9.762, 15.363], [0.105, 11.303, 15.354], [-4.315, 12.216, 15.36], [-6.28, 8.068, 15.335], [1.239, 8.98, 15.347], [-1.936, 7.454, 15.358], [0.459, 2.553, 15.323], [3.488, 8.538, 15.278], [-2.098, 11.8, 15.534], [0.718, 10.154, 17.245], [-5.698, 6.927, 17.231], [-0.113, 3.724, 17.21], [-2.504, 8.547, 17.25], [-4.936, 13.355, 17.258], [-2.711, 12.934, 17.353], [-1.07, 1.666, 17.235], [-3.474, 6.49, 17.234], [-5.898, 11.303, 17.189], [-0.272, 8.101, 17.237], [0.855, 5.788, 17.239], [-1.517, 10.583, 17.334], [-3.935, 15.388, 17.231], [-2.338, 4.207, 17.249], [-4.729, 8.975, 17.19], [-2.907, 5.351, 19.184], [-5.335, 10.12, 19.05], [0.293, 6.966, 19.151], [-2.121, 11.741, 19.226], [-0.502, 0.519, 19.153], [-6.299, 8.062, 19.133], [-0.679, 4.902, 19.121], [-3.092, 9.703, 19.145], [2.511, 6.499, 19.145], [0.122, 11.319, 19.156], [1.278, 9.011, 19.166], [-5.135, 5.768, 19.158], [0.45, 2.586, 19.133], [-1.93, 7.388, 19.148], [-4.358, 12.173, 19.146], [-2.511, 8.52, 21.041], [-4.966, 13.334, 21.06], [0.712, 10.208, 21.068], [-5.742, 6.89, 21.063], [-0.109, 3.774, 21.058], [-5.907, 11.269, 20.944], [-0.28, 8.155, 21.06], [-2.723, 12.884, 21.096], [-1.076, 1.697, 21.05], [-3.502, 6.484, 21.112], [-2.33, 4.228, 21.116], [-4.728, 8.902, 20.909], [0.829, 5.842, 21.059], [-1.533, 10.57, 21.099], [-3.956, 15.386, 21.071]]}}], "notes_on_the_results": {"notes": ["in cells 1, 2, 3 and 4 the two interfaces together are rich in the semiconductor's anions, as the search could choose among a face's endings and add atoms; a real contact with fewer to draw on could have another barrier", "the search could add or remove atoms at the chemical potentials given, as if from a reservoir, and the interface energy includes what that gained; had the two crystals been their only source, with pure elements left over, the same cells would give 2.19 J/m², or less if those elements reacted in turn", "the calculated gap is 0.2 to 0.4 eV narrower than the measured one"]}, "run_times": ["structure search with the learned potential PET-MAD, 5 runs (132 to 207 atoms): 441 to 938 s each on 16 vCPUs (AMD EPYC, Intel Xeon).", "r²SCAN relaxation in our DFT code, 4 runs (132 to 207 atoms): 111 to 516 s each on 16 vCPUs (Intel Xeon).", "r²SCAN single point in our DFT code (139 atoms): 1,028 s on 16 vCPUs (Intel Xeon).", "r²SCAN single point in our DFT code, 2 runs (132 to 133 atoms): 176 to 594 s each on 16 vCPUs (AMD EPYC).", "r²SCAN single point in our DFT code (207 atoms): 425 s on 60 vCPUs (AMD EPYC)."]}